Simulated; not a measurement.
{"series": "Ions by the loss of Cl from WFₙCl3, in the gas", "what_changes": "the number of F ligands, n", "about": "These values are gathered from the members' own records, and the series may have further members that aren't given here. A pair of members is compared in the methods that have both. The methods disagree on it if two put it in opposite orders, each by more than any stated margin, and it's otherwise too close to tell if one is within that margin. Signs are counted likewise. A percentage is null where the mean size is within the margin. Agreement between methods doesn't show that they're right.", "quantities": [{"quantity": "the threshold at 0 K of dissociative attachment, with the electron on what is lost, in eV", "methods_and_checks": ["A threshold is the least energy that an electron has to bring for the parts at rest, with no barrier or resonance calculated, and a negative one means that the step gives out energy. Single points in PySCF, in a triple-zeta basis with diffuse functions (quadruple zeta for CCSD(T)), on ωB97X-D3(BJ) structures, with a shared spin–orbit shift and, unless the value is vertical, zero-point energy. A member may never have been made. Each ion has the lowest form that any start reached. Other isomers weren't searched for, and may lie lower. Thresholds of attachment aren't checked against measurements."], "members": [{"member": "e⁻ + WCl3 → WCl2 + Cl⁻", "note": "The triplet of WCl2 lies too close to its quintet to be sure of its spin.", "ωB97M-V": 0.87, "PBE0-D3(BJ)": 0.92, "r²SCAN-D4": 0.95, "B2GP-PLYP-D3(BJ)": 0.99, "CCSD(T)": 0.85}, {"member": "e⁻ + WFCl3 → WFCl2 + Cl⁻", "ωB97M-V": 0.2, "PBE0-D3(BJ)": 0.28, "r²SCAN-D4": 0.39, "B2GP-PLYP-D3(BJ)": 0.34, "CCSD(T)": 0.17}, {"member": "e⁻ + WF2Cl3 → WF2Cl2 + Cl⁻", "ωB97M-V": -0.31, "PBE0-D3(BJ)": -0.13, "r²SCAN-D4": 0.04, "B2GP-PLYP-D3(BJ)": -0.08, "CCSD(T)": -0.2}, {"member": "e⁻ + WF3Cl3 → WF3Cl2 + Cl⁻", "ωB97M-V": -1.14, "PBE0-D3(BJ)": -0.84, "r²SCAN-D4": -0.55, "B2GP-PLYP-D3(BJ)": -0.75, "CCSD(T)": -0.94}], "agreement": {"margin": 0.05, "all methods": {"on_each_member's_sign": {"agree": 3, "disagree": 0, "too_close_to_tell": 1}, "on_each_pair's_order": {"agree": 6, "disagree": 0}}, "PBE0-D3(BJ) against ωB97M-V": {"on_each_member's_sign": {"agree": 4, "disagree": 0}, "on_each_pair's_order": {"agree": 6, "disagree": 0}, "mean_difference": 0.152, "mean_absolute_difference_as_percent_of_the_mean_size": 24.2, "mean_absolute_difference_in_changes_between_members_as_percent_of_their_mean_size": 13.0}, "r²SCAN-D4 against ωB97M-V": {"on_each_member's_sign": {"agree": 3, "disagree": 0, "too_close_to_tell": 1}, "on_each_pair's_order": {"agree": 6, "disagree": 0}, "mean_difference": 0.302, "mean_absolute_difference_as_percent_of_the_mean_size": 48.0, "mean_absolute_difference_in_changes_between_members_as_percent_of_their_mean_size": 25.8}, "B2GP-PLYP-D3(BJ) against ωB97M-V": {"on_each_member's_sign": {"agree": 4, "disagree": 0}, "on_each_pair's_order": {"agree": 6, "disagree": 0}, "mean_difference": 0.22, "mean_absolute_difference_as_percent_of_the_mean_size": 34.9, "mean_absolute_difference_in_changes_between_members_as_percent_of_their_mean_size": 13.8}, "CCSD(T) against ωB97M-V": {"on_each_member's_sign": {"agree": 4, "disagree": 0}, "on_each_pair's_order": {"agree": 6, "disagree": 0}, "mean_difference": 0.065, "mean_absolute_difference_as_percent_of_the_mean_size": 14.3, "mean_absolute_difference_in_changes_between_members_as_percent_of_their_mean_size": 12.5}}}, {"quantity": "the threshold at 0 K of dissociative ionisation, in eV", "methods_and_checks": ["A threshold is the least energy that an electron has to bring for the parts at rest, with no barrier or resonance calculated, and a negative one means that the step gives out energy. Single points in PySCF, in a triple-zeta basis with diffuse functions (quadruple zeta for CCSD(T)), on ωB97X-D3(BJ) structures, with a shared spin–orbit shift and, unless the value is vertical, zero-point energy. A member may never have been made. Each ion has the lowest form that any start reached. Other isomers weren't searched for, and may lie lower. The check that follows covers only the members that are marked as within it. On 16 measured thresholds of dissociative ionisation (of halomethanes, three hydrides and three carbonyls), ωB97M-V is off by a mean of 0.25 eV (2.1%), which passes the limit of 3% that was set beforehand, as do its trends."], "members": [{"member": "e⁻ + WCl3 → WCl2⁺ + Cl + 2 e⁻", "ωB97M-V": 12.5, "PBE0-D3(BJ)": 12.45, "r²SCAN-D4": 12.44, "B2GP-PLYP-D3(BJ)": 12.41, "CCSD(T)": 12.35}, {"member": "e⁻ + WFCl3 → WFCl2⁺ + Cl + 2 e⁻", "note": "The singlet of WFCl2⁺ lies too close to its triplet to be sure of its spin.", "ωB97M-V": 12.12, "PBE0-D3(BJ)": 12.08, "r²SCAN-D4": 12.09, "B2GP-PLYP-D3(BJ)": 12.06, "CCSD(T)": 12.02}, {"member": "e⁻ + WF2Cl3 → WF2Cl2⁺ + Cl + 2 e⁻", "ωB97M-V": 11.58, "PBE0-D3(BJ)": 11.56, "r²SCAN-D4": 11.6, "B2GP-PLYP-D3(BJ)": 11.54, "CCSD(T)": 11.55}, {"member": "e⁻ + WF3Cl3 → WF3Cl2⁺ + Cl + 2 e⁻", "ωB97M-V": 11.36, "PBE0-D3(BJ)": 11.39, "r²SCAN-D4": 11.47, "B2GP-PLYP-D3(BJ)": 11.39, "CCSD(T)": 11.38}], "agreement": {"margin": 0.05, "all methods": {"on_each_member's_sign": {"agree": 4, "disagree": 0}, "on_each_pair's_order": {"agree": 6, "disagree": 0}}, "PBE0-D3(BJ) against ωB97M-V": {"on_each_member's_sign": {"agree": 4, "disagree": 0}, "on_each_pair's_order": {"agree": 6, "disagree": 0}, "mean_difference": -0.02, "mean_absolute_difference_as_percent_of_the_mean_size": 0.3, "mean_absolute_difference_in_changes_between_members_as_percent_of_their_mean_size": 6.6}, "r²SCAN-D4 against ωB97M-V": {"on_each_member's_sign": {"agree": 4, "disagree": 0}, "on_each_pair's_order": {"agree": 6, "disagree": 0}, "mean_difference": 0.01, "mean_absolute_difference_as_percent_of_the_mean_size": 0.5, "mean_absolute_difference_in_changes_between_members_as_percent_of_their_mean_size": 14.1}, "B2GP-PLYP-D3(BJ) against ωB97M-V": {"on_each_member's_sign": {"agree": 4, "disagree": 0}, "on_each_pair's_order": {"agree": 6, "disagree": 0}, "mean_difference": -0.04, "mean_absolute_difference_as_percent_of_the_mean_size": 0.5, "mean_absolute_difference_in_changes_between_members_as_percent_of_their_mean_size": 9.6}, "CCSD(T) against ωB97M-V": {"on_each_member's_sign": {"agree": 4, "disagree": 0}, "on_each_pair's_order": {"agree": 6, "disagree": 0}, "mean_difference": -0.065, "mean_absolute_difference_as_percent_of_the_mean_size": 0.6, "mean_absolute_difference_in_changes_between_members_as_percent_of_their_mean_size": 14.6}}}, {"quantity": "the threshold at 0 K of dissociative attachment, with the electron on what remains, in eV", "methods_and_checks": ["A threshold is the least energy that an electron has to bring for the parts at rest, with no barrier or resonance calculated, and a negative one means that the step gives out energy. Single points in PySCF, in a triple-zeta basis with diffuse functions (quadruple zeta for CCSD(T)), on ωB97X-D3(BJ) structures, with a shared spin–orbit shift and, unless the value is vertical, zero-point energy. A member may never have been made. Each ion has the lowest form that any start reached. Other isomers weren't searched for, and may lie lower. Thresholds of attachment aren't checked against measurements."], "members": [{"member": "e⁻ + WCl3 → WCl2⁻ + Cl", "note": "The methods disagree on the spin of WCl2⁻: the sextet is lower in PBE0-D3(BJ) and r²SCAN-D4, by up to 0.41 eV. The relaxed WCl2⁻ is taken as the quartet in every method.", "ωB97M-V": 2.31, "PBE0-D3(BJ)": 2.66, "r²SCAN-D4": 2.87, "B2GP-PLYP-D3(BJ)": 2.47, "CCSD(T)": 2.31}, {"member": "e⁻ + WFCl3 → WFCl2⁻ + Cl", "note": "The triplet of WFCl2⁻ lies too close to its quintet to be sure of its spin.", "ωB97M-V": 2.3, "PBE0-D3(BJ)": 2.34, "r²SCAN-D4": 2.54, "B2GP-PLYP-D3(BJ)": 2.43, "CCSD(T)": 2.18}, {"member": "e⁻ + WF2Cl3 → WF2Cl2⁻ + Cl", "ωB97M-V": 0.66, "PBE0-D3(BJ)": 1.04, "r²SCAN-D4": 1.27, "B2GP-PLYP-D3(BJ)": 0.9, "CCSD(T)": 0.66}, {"member": "e⁻ + WF3Cl3 → WF3Cl2⁻ + Cl", "note": "CCSD(T) is unsure, since its triples move it by 0.82 eV for this value.", "ωB97M-V": -0.64, "PBE0-D3(BJ)": -0.19, "r²SCAN-D4": 0.37, "B2GP-PLYP-D3(BJ)": -0.14, "CCSD(T)": -0.45}], "agreement": {"margin": 0.05, "all methods": {"on_each_member's_sign": {"agree": 3, "disagree": 1}, "on_each_pair's_order": {"agree": 5, "disagree": 0, "too_close_to_tell": 1}}, "PBE0-D3(BJ) against ωB97M-V": {"on_each_member's_sign": {"agree": 4, "disagree": 0}, "on_each_pair's_order": {"agree": 5, "disagree": 0, "too_close_to_tell": 1}, "mean_difference": 0.305, "mean_absolute_difference_as_percent_of_the_mean_size": 20.6, "mean_absolute_difference_in_changes_between_members_as_percent_of_their_mean_size": 12.0}, "r²SCAN-D4 against ωB97M-V": {"on_each_member's_sign": {"agree": 3, "disagree": 1}, "on_each_pair's_order": {"agree": 5, "disagree": 0, "too_close_to_tell": 1}, "mean_difference": 0.605, "mean_absolute_difference_as_percent_of_the_mean_size": 40.9, "mean_absolute_difference_in_changes_between_members_as_percent_of_their_mean_size": 22.5}, "B2GP-PLYP-D3(BJ) against ωB97M-V": {"on_each_member's_sign": {"agree": 4, "disagree": 0}, "on_each_pair's_order": {"agree": 5, "disagree": 0, "too_close_to_tell": 1}, "mean_difference": 0.258, "mean_absolute_difference_as_percent_of_the_mean_size": 17.4, "mean_absolute_difference_in_changes_between_members_as_percent_of_their_mean_size": 11.3}, "CCSD(T) against ωB97M-V": {"on_each_member's_sign": {"agree": 4, "disagree": 0}, "on_each_pair's_order": {"agree": 5, "disagree": 0, "too_close_to_tell": 1}, "mean_difference": 0.0175, "mean_absolute_difference_as_percent_of_the_mean_size": 5.2, "mean_absolute_difference_in_changes_between_members_as_percent_of_their_mean_size": 8.9}}}]}